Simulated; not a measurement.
{"formula": "Ti2Mo4Ge3C3", "space_group": "C2/c", "property": "plasma frequency and Fermi velocity", "method": {"name": "r²SCAN", "program": "The DFT code and BoltzTraP2 26.3.1", "known_error": "In our tests on 28 metals, its plasma frequencies missed the measured ones by 13% in the median and were mostly too high, most of all in the magnets Fe and FeSn, at 1.7 and 2.6 times the measured."}, "notes": ["BoltzTraP2 interpolated the bands from 11201 irreducible k-points. The sums over the Fermi surface are at 300 K, without spin–orbit coupling. The plasma frequency is Drude's, unscreened. All electrons are taken to have one mean free path λ, which isn't calculated. Correlations that make electrons heavier are left out."], "values": {"plasma_frequency_eV": 3.78, "rms_fermi_velocity_1e5_m_per_s": 3.59, "resistivity_times_mean_free_path_1e-16_ohm_m2": 13.2, "lowest_plasma_frequency_eV": 3.21, "highest_plasma_frequency_eV": 4.2, "resistivity_times_mean_free_path_along_best_axis_1e-16_ohm_m2": 10.7, "resistivity_times_mean_free_path_along_worst_axis_1e-16_ohm_m2": 18.3}, "structure": {"cell": {"a": 9.417, "b": 5.471, "c": 12.713, "beta": 104.22}, "sites": [["Ti", "8f", 0.0529, 0.0841, 0.9047], ["Mo", "8f", 0.1123, 0.4183, 0.0875], ["Mo", "8f", 0.2202, 0.4154, 0.4125], ["Ge", "4e", 0, 0.5762, 0.25], ["Ge", "8f", 0.1704, 0.0883, 0.2488], ["C", "4c", 0.25, 0.25, 0], ["C", "8f", 0.0799, 0.2405, 0.4998]], "relaxed_in": "r²SCAN", "starting_structure": "a calculated one from the Open Quantum Materials Database"}, "ground_state": {"method": "r²SCAN", "program": "dft", "energy_above_hull_meV_per_atom": 76, "magnetic_order": "none"}, "notes_on_the_results": {"notes": ["The plasma frequency is 4.20 eV at 5° from the normal to the bc plane, 3.85 along b and 3.21 at 5° from c, with a root mean square of 3.78. On their own k-mesh, these sums have 0.56 states per eV and atom at the Fermi level.", "The resistivity times λ is 10.7 × 10⁻¹⁶ Ω m² at 2° from the normal to the bc plane, 12.5 along b and 18.3 at 2° from c, with a harmonic mean of 13.2."]}, "run_times": {"this_property": ["r²SCAN single point with band energies, 27 runs (24 atoms, 147 k-points): from 39 s (bands at 86 k-points) to 5.0 min (bands at 933 k-points) on 16 vCPUs, summing to 55 min.", "BoltzTraP2, band interpolation and Boltzmann transport, 4 runs (24 atoms, 12 bands): from 3 s (86 irreducible k-points) to 14 s (1,357 irreducible k-points) on 4 vCPUs (Intel Xeon), summing to 24 s.", "BoltzTraP2, band interpolation and Boltzmann transport, 2 runs (24 atoms, 12 bands): 58 s (3,984 irreducible k-points) and 5.2 min (11,201 irreducible k-points) on 32 vCPUs (AMD EPYC).", "Together these used 18 vCPU-hours."]}}